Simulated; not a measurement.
{"formula": "CsSnSe3", "space_group": "P-1", "property": "effective masses", "method": {"name": "r²SCAN+rVV10 without spin–orbit coupling or phonons, as the bare bands' conductivity masses, averaged over each edge's carriers at 300 K", "program": "The DFT code and BoltzTraP2 26.3.1", "known_error": "In our tests against HSE06 with spin–orbit coupling, r²SCAN's mean masses were 8% off for the electrons of 12 semiconductors and 13% off for the holes of nine, which were mostly too light."}, "notes": ["A carrier's mass is the harmonic mean over directions.", "The distance to the next band is the least at one k-point, among the states within 0.1 eV of the edge.", "Coordinates of k are in the reciprocal axes of the conventional cell.", "The remaining notes are on the crystal's structure and ground state.", "The gap in r²SCAN+rVV10 is typically 20 to 30% too narrow, by our tests."], "values": {"electron_mass_mₑ": 0.61, "electron_masses_by_direction_mₑ": {"at 18° from c": 0.3, "at 12° from a": 0.97, "at 12° from the normal to the ac plane": 1.7}, "electron_density_of_states_mass_mₑ": 0.75, "effective_density_of_conduction_states_at_300_K_per_cm3": 1.6e+19, "conduction_bottom_at": "zone-boundary point k = (0, 0.5, 0)", "distance_to_the_next_conduction_band_eV": 0.77, "hole_mass_mₑ": 1.8, "hole_masses_by_direction_mₑ": {"at 34° from the normal to the ab plane": 1.0, "at 31° from b": 2.5, "at 19° from a": 4.1}, "hole_density_of_states_mass_mₑ": 2.0, "effective_density_of_valence_states_at_300_K_per_cm3": 7.1e+19, "valence_top_at": "zone-boundary point k = (0.5, −0.5, 0)", "distance_to_the_next_valence_band_eV": 0.25}, "structure": {"cell": {"a": 7.13, "b": 7.11, "c": 8.081, "alpha": 93.56, "beta": 115.83, "gamma": 109.25}, "sites": [["Cs", "2i", 0.2309, 0.1891, 0.3692], ["Sn", "2i", 0.2237, 0.5144, 0.9272], ["Se", "2i", 0.1851, 0.6227, 0.6149], ["Se", "2i", 0.228, 0.6984, 0.2116], ["Se", "2i", 0.3358, 0.209, 0.9477]], "relaxed_in": "r²SCAN+rVV10", "starting_structure": "a calculated one from the Materials Project"}, "ground_state": {"method": "r²SCAN+rVV10", "program": "dft", "energy_above_hull_meV_per_atom": 0, "magnetic_order": "none"}, "run_times": {"this_property": ["r²SCAN+rVV10 single point with band energies, 5 runs (10 atoms, 36 k-points): from 17 s (bands at 88 k-points) to 44 s (bands at 320 k-points) on 16 vCPUs, summing to 2.5 min.", "BoltzTraP2, band interpolation and Boltzmann transport (10 atoms, 4 bands, 604 irreducible k-points): 8 s on 4 vCPUs (Intel Xeon).", "Together these used 41 vCPU-minutes."]}}